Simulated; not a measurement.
{"formula": "Ca2Al2Sn2O9", "space_group": "Pbcn", "property": "orbital make-up of the electronic states", "method": {"name": "r²SCAN, with Löwdin's projections of the states", "program": "our DFT code", "known_error": "In our tests on 61 crystals, our DFT code and VASP agreed within 0.05 eV on a centre and 1 point on a share nine times in ten, but another choice of orbitals often changes a share by 10 to 60% of itself, and typically moves a centre by 0.1 eV, or by 0.3 for an early metal's d and 0.7 for a metal's p."}, "notes": ["Our DFT code projects the states on free atoms' orbitals, made orthogonal by Löwdin's method, and our own script averages over energy, so counts and shares are approximate.", "A shell's centre is the mean energy of the middle 80% of its filled states, over all its element's atoms, and its marks are the means around their 10% and 90% points. Its count includes its share of the bonds, so a formally empty shell has one too.", "What a shell has below the lowest energy that is counted, as in the 2s bands of N, O and F, is left out, so its count can be short.", "Energies are from the valence-band top, and states are counted down to −12 eV, or −17 for Sn 5s. A shell may have gaps between its marks, so its centre is a mean and needn't be a level. Weight in a distant band can pull a mark far out, and the centre too.", "The shares of the highest filled and the lowest empty state are means over any states that are degenerate with them. Those within 0.3 eV can differ, since a flatter band nearby can outweigh that state.", "The empty d shell of Ca is projected on for the shares, and not for the counts.", "The d shell of Ca is wide enough to take in part of the neighbours' states, so its weight in the filled states can be too high.", "These states are calculated without spin–orbit coupling, which would split Sn 5p.", "The remaining notes are on the crystal's structure and ground state.", "The gap in r²SCAN is typically 20 to 30% too narrow, by our tests."], "caution": "Some of these results are doubtful; see the notes after them.", "structure": {"cell": {"a": 8.995, "b": 5.5, "c": 14.914}, "sites": [["Ca", "8d", 0.0669, 0.1376, 0.1459], ["Al", "8d", 0.1568, 0.3093, 0.5286], ["Sn", "8d", 0.1554, 0.3661, 0.834], ["O", "4c", 0, 0.4732, 0.25], ["O", "8d", 0.0146, 0.2279, 0.9259], ["O", "8d", 0.1618, 0.3089, 0.4095], ["O", "8d", 0.1674, 0.0353, 0.7723], ["O", "8d", 0.2271, 0.4199, 0.0717]], "relaxed_in": "r²SCAN", "starting_structure": "a measured one from the Crystallography Open Database"}, "values": {"filled_shells": {"Al 3p": {"electrons_per_atom": 0.7, "centre_eV": -2.96, "lower_mark_eV": -4.4, "upper_mark_eV": -1.3}, "Sn 5s": {"electrons_per_atom": 0.7, "centre_eV": -6.0, "lower_mark_eV": -8.5, "upper_mark_eV": -4.4}, "Sn 5p": {"electrons_per_atom": 0.9, "centre_eV": -3.35, "lower_mark_eV": -4.5, "upper_mark_eV": -1.7}, "O 2p": {"electrons_per_atom": 5.2, "centre_eV": -1.8, "lower_mark_eV": -4.5, "upper_mark_eV": -0.4}}, "shares_within_0.3_eV_of_the_valence_band_top_percent": {"O 2p": 96, "Ca 3d": 2, "the rest": 2}, "shares_within_0.3_eV_of_the_conduction_band_bottom_percent": {"Sn 5s": 30, "O 2p": 16, "Al 3p": 1, "Ca 3d": 1, "Sn 5p": 1, "the rest": 49}, "shares_of_the_highest_filled_state_percent": {"O 2p": 98, "the rest": 1}, "shares_of_the_lowest_empty_state_percent": {"Sn 5s": 29, "O 2p": 13, "Ca 3d": 1, "Al 3p": 1, "Sn 5p": 1, "the rest": 54}}, "ground_state": {"method": "r²SCAN", "program": "our DFT code", "energy_above_hull_meV_per_atom": 0, "magnetic_order": "none"}, "notes_on_the_results": {"notes": ["The rest of the states lies in shells that aren't named, such as most elements' outer s, or in no orbital, as between the atoms. At the conduction-band bottom it is so large that the named shells are a poor description. Most metals' empty p shells aren't projected on, so their neighbours' counts and shares take in part of that weight."]}, "run_times": {"this_property": ["Our DFT code, r²SCAN single point with density of states, 2 runs (60 atoms, 45 k-points, 280-point k-mesh for the density of states): 2.1 to 3.0 min each on 16 vCPUs (AMD EPYC).", "Of these, the runs added for the analysis of the shells (methods run: r²SCAN) used 49 vCPU-minutes.", "Of these, the runs added for the analysis of the band edges (methods run: r²SCAN) used 34 vCPU-minutes.", "A calculation may also rest on runs that weren't added for it."]}}